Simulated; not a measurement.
{"formula": "Au2InAl", "space_group": "R-3m", "property": "electric field gradients and quadrupole couplings", "method": {"name": "r²SCAN", "program": "dft", "known_error": "These runs use's own PAW data, which differ from the ground state's."}, "notes": ["The gradients are for atoms at rest. Vzz is the tensor's principal value of largest size. A coupling is the size of eQVzz/h, for the isotope's tabulated quadrupole moment Q (Stone, IAEA, INDC(NDS)-0833, 2021).", "Spin–orbit coupling is left out, which can move the gradients at and beside Au and In. In our tests it moved some heavy elements' by next to nothing, and Bi's in Bi₂Se₃ by over half."], "caution": "Some of these results are doubtful; see the notes after them.", "values": {"sites": {"Au": {"Vzz_1e21_V_per_m2": -15.8, "asymmetry": 0.0, "Vzz_axis": "along c", "isotope": "197Au", "quadrupole_coupling_size_MHz": 209, "highest_NQR_line_MHz": 105}, "In": {"Vzz_1e21_V_per_m2": -6.71, "asymmetry": 0.0, "isotope": "115In", "quadrupole_coupling_size_MHz": 125, "highest_NQR_line_MHz": 20.9}, "Al": {"Vzz_1e21_V_per_m2": -1.86, "asymmetry": 0.0, "isotope": "27Al", "quadrupole_coupling_size_MHz": 6.58, "highest_NQR_line_MHz": 1.97}}}, "structure": {"cell": {"a": 3.331, "c": 24.086}, "sites": [["Au", "6c", 0, 0, 0.2409], ["In", "3a", 0, 0, 0], ["Al", "3b", 0, 0, 0.5]], "relaxed_in": "r²SCAN", "starting_structure": "a calculated one from the Alexandria database"}, "ground_state": {"method": "r²SCAN", "program": "dft", "energy_above_hull_meV_per_atom": 111, "magnetic_order": "none"}, "notes_on_the_results": {"notes": ["By Löwdin's projections in the DFT code, Au's d orbitals hold 9.64 electrons, and dxy + dx²−y² − (dxz + dyz)/2 − dz² is +0.06, with z along the axis of Vzz. These counts move charge from anions to cations, so they compare only between sites with like neighbours, and to about 0.03 electron. A positive imbalance makes Vzz more positive, but uneven p orbitals, which aren't counted, often outweigh it.", "The gradient at Au is less sure than the known error says. Those of linear gold(I) were 11 to 38% too small, and those of square-planar gold(III) up to 1.9 mm/s off, most of all where the measured one is near zero.", "At In and Al, a coarser mesh of k-points may change the gradient by up to a quarter, or by 0.04 × 10²¹ V/m² where it is small.", "The remaining notes are on the crystal's structure and ground state.", "Another structure of this formula, one from Alexandria in space group P2_1/m, lies 74 meV per atom below the crystal."]}, "run_times": {"this_property": ["r²SCAN single point with electric field gradients (4 atoms, 15,125 k-points): 79 s on 4 vCPUs (Intel Xeon).", "r²SCAN single point with electric field gradients on a coarser k-mesh as a check (4 atoms, 6,272 k-points): 62 s on 4 vCPUs (Intel Xeon).", "r²SCAN single point (4 atoms, 3,200 k-points): 29 s on 4 vCPUs (Intel Xeon).", "Together these used 11 vCPU-minutes."]}}